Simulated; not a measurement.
{"formula": "MgNiRhO4", "space_group": "Imma", "property": "plasma frequency and Fermi velocity", "method": {"name": "r²SCAN+U (U = 2.4 eV on Ni)", "program": "The DFT code and BoltzTraP2 26.3.1", "known_error": "In our tests on 28 metals, its plasma frequencies missed the measured ones by 13% in the median and were mostly too high, most of all in the magnets Fe and FeSn, at 1.7 and 2.6 times the measured."}, "notes": ["BoltzTraP2 interpolated the bands from 1530 irreducible k-points. The sums over the Fermi surface are at 300 K, without spin–orbit coupling. The plasma frequency is Drude's, unscreened. All electrons are taken to have one mean free path λ, which isn't calculated. Correlations that make electrons heavier are left out.", "These figures depend on the U, and this method can leave a real Mott insulator metallic.", "These are the figures of the magnetic order that is given, and can change much with that order.", "The remaining notes are on the crystal's structure and ground state.", "r²SCAN+U can choose the wrong magnetic order, or give one to a crystal that really has none."], "caution": "The crystal's structure or ground state is in some doubt; see the notes after the results.", "structure": {"cell": {"a": 5.875, "b": 6.025, "c": 8.495}, "sites": [["Mg", "4e", 0, 0.25, 0.6358], ["Ni", "4c", 0.25, 0.25, 0.25], ["Rh", "4a", 0, 0, 0], ["O", "8h", 0, 0.0217, 0.2328], ["O", "8i", 0.2294, 0.25, 0.0028]], "relaxed_in": "r²SCAN+U (U = 2.4 eV on Ni)", "starting_structure": "a calculated one from the Alexandria database"}, "values": {"plasma_frequency_eV": 1.32, "rms_fermi_velocity_1e5_m_per_s": 1.27, "resistivity_times_mean_free_path_1e-16_ohm_m2": 40.3, "lowest_plasma_frequency_eV": 1.21, "highest_plasma_frequency_eV": 1.47, "resistivity_times_mean_free_path_along_best_axis_1e-16_ohm_m2": 36.5, "resistivity_times_mean_free_path_along_worst_axis_1e-16_ohm_m2": 42.5, "spin_polarisation_of_current_percent": 100}, "ground_state": {"method": "r²SCAN+U", "program": "dft", "energy_above_hull_meV_per_atom": 50, "magnetic_order": "ferrimagnetic"}, "notes_on_the_results": {"notes": ["The plasma frequency is 1.47 eV along c, 1.25 along a and 1.21 along b, with a root mean square of 1.32.", "The resistivity times λ is 36.5 × 10⁻¹⁶ Ω m² along c, 42.5 along a and 42.5 along b, with a harmonic mean of 40.3.", "The mean plasma frequency is 1.32 eV for the majority spin and 0.00 eV for the minority spin, which add in squares. In these sums the two spins have 0.44 and 0.00 states per eV and atom. With one relaxation time, the current's spin polarisation is 100%, in favour of the majority spin.", "The remaining notes are on the crystal's structure and ground state.", "The crystal comes out as a metal with its U, which suits insulators: a U favours moments, and an order of charges or orbitals that would open a gap can be missed.", "The ground state leaves out spin–orbit coupling, which is strong on Rh, and can change or remove the moments, and with them the order and any gap."]}, "run_times": {"this_property": ["r²SCAN+U single point with band energies, 9 runs (14 atoms, 576 k-points, spin-polarised): from 22 s (bands at 95 k-points) to 60 s (bands at 320 k-points) on 16 vCPUs (AMD EPYC), summing to 5.4 min.", "BoltzTraP2, band interpolation and Boltzmann transport, 4 runs (14 atoms, 8 bands): from 5 s (216 irreducible k-points) to 14 s (1,530 irreducible k-points) on 4 vCPUs (AMD EPYC), summing to 32 s.", "Together these used 89 vCPU-minutes."]}}